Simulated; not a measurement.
{"molecule": "CrO2F", "what": "How fluorodioxochromium ionises, takes up an electron and breaks into ions, in the gas", "formula": "CrFO2", "about": "Each species is calculated as one molecule in vacuum, in its lowest form found. Molecules are chosen to fill series, and some have never been made.", "series": ["The ions of MO2F, in the gas", "The ions of CrO2X, in the gas", "The ions of CrOₙF, in the gas", "The ions of CrO2Fₙ, in the gas", "Ions by the loss of O from MO2F, in the gas", "Ions by the loss of O from CrO2X, in the gas", "Ions by the loss of O from CrO2Fₙ, in the gas", "Ions by the loss of F from MO2F, in the gas", "Ions by the loss of X from CrO2X, in the gas", "Ions by the loss of F from CrOₙF, in the gas"], "method": {"program": "PySCF 2.15.1, with density fitting. Our own code converges most of its orbitals, by direct minimisation, moves the atoms, and does some of its sums in a faster order.", "structures": "Relaxed in ωB97X-D3(BJ) and def2-TZVP (def2-SVP on C and H past 12 atoms), with core potentials beyond Kr, and with diffuse s and p functions for an anion. Differences of its forces gave the harmonic vibrations. Hirshfeld's charges and spins rest on spherical, spin-restricted Hartree–Fock atoms in their ground configurations, with fractional fillings.", "search": "A neutral's shapes, conformers and spins were searched with the learned potential OrbMol-v2, and then with DFT. Each ion was relaxed in its likely spins, first in def2-SVP, from the neutral's structure, from forms that the potential proposed and, with up to 8 atoms, from stretched and bent ones. It's the lowest form that any start reached, even if its bonds changed. Other isomers weren't searched for, and may lie lower.", "energies": "Differences of single points on those structures, with all electrons and scalar relativity (X2C), in x2c-TZVPPall with diffuse s, p and d functions (on H, x2c-TZVPall with a diffuse s). Each electronic state is the lowest found in ωB97X-D3(BJ), and the other methods start from it. Open shells are unrestricted, and so is a singlet where that was found to lower it. The main method is ωB97M-V, whose VV10 term is added after convergence, and B2GP-PLYP is a double hybrid. Each species has the spin that is lowest in ωB97M-V, unless all three other functionals put another lower. PBE0, and r²SCAN more so, tend to spread a hole or an extra electron too widely, which makes such ions too stable. An anion counts only if it holds its electron, in ωB97M-V and at its own structure, since the energy of one that doesn't depends on the basis.", "CCSD(T)": "On BHandHLYP's determinant of the same state, in x2c-QZVPPall with diffuse s to f functions (on H, x2c-TZVPPall with diffuse s and p). The empty orbitals are cut to the natural ones with fillings over about 10⁻⁴, and MP2 adds the rest. The valence is correlated, with the outer core of groups 1 to 12 and the filled d shell of groups 13 and 14. It isn't extrapolated to a complete basis.", "shared_terms": "Every method's value includes the same spin–orbit shift, from two-component X2C with Boettger's screening, in a split-valence basis, with 30% exact and 70% non-collinear Slater exchange, whose spin part is scaled where a transition metal's spin would otherwise change. In tests that scaling itself lowered a state by up to 0.14 eV (2% of an ionisation energy), and which states had it isn't recorded. The shift can also miss much of a degenerate level's lowering, which matters most in small radicals of heavy metals. Adiabatic values and thresholds are for 0 K, with the same unscaled zero-point energies. Vertical ones have none. An affinity is positive where the anion lies below the neutral.", "neutrals_whose_search_was_refined_in_PBE0-D3(BJ)_in_dft": ["CrO2F", "CrO2"]}, "checks_against_measurements": ["On 24 measured vertical ionisation energies of transition metals' compounds (d⁰ and d¹⁰ halides and oxides, metallocenes and two carbonyls), ωB97M-V is off by a mean of 0.22 eV (2.3%), which passes the limit of 5% that was set beforehand, as do its trends. It had no case like this one, so this counts as unchecked.", "On 23 measured adiabatic ionisation energies of transition metals' compounds (small oxides, carbonyls, Cp compounds and three monofluorides), ωB97M-V is off by a mean of 0.22 eV (2.9%), which passes the limit of 5% that was set beforehand, as do its trends. It had no case like this one, so this counts as unchecked.", "On 36 measured adiabatic electron affinities of transition metals' compounds (mostly oxides and carbonyls, with only two halides), ωB97M-V is off by a mean of 0.20 eV (9.8%), which passes the limit of 12% that was set beforehand, as do its trends. It had no case like this one, so this counts as unchecked.", "On 14 measured vertical detachment energies (two thirds of them of metal halides' closed-shell anions), ωB97M-V is off by a mean of 0.13 eV (2.7%), but that is too few to judge. It gave no value for 1 more. Its mean signed error is -2.0%, and its largest is 0.22 eV. Its differences between related molecules are 17% off, and 5 of the 5 that are clearly not zero have the right sign. The other methods' mean errors are PBE0-D3(BJ) 11.1% on 14, r²SCAN-D4 15.0% on 14, B2GP-PLYP-D3(BJ) 5.4% on 14, CCSD(T) 1.2% on 14.", "On 16 measured thresholds of dissociative ionisation (of halomethanes, three hydrides and three carbonyls), ωB97M-V is off by a mean of 0.25 eV (2.1%), which passes the limit of 3% that was set beforehand, as do its trends. It had no case like this one, so this counts as unchecked.", "Vertical affinities and the other thresholds have no check of their own."], "check_of_the_search": "120 of these molecules, of up to 25 atoms, were drawn at random and calculated again from other starts, with twice the search. Of 63 main-group ones, 59 kept their ionisation energies and adiabatic affinity within 0.05 eV (about 0.5% of an ionisation energy), and in 1 a value changed by over 0.2 eV or only one search found the ion. Of 57 with a transition metal, 54 kept their ionisation energies and adiabatic affinity within 0.05 eV (about 0.5% of an ionisation energy), and in none a value changed by over 0.2 eV or only one search found the ion.", "check_in_a_second_code": "Psi4 1.11 repeated ωB97M-V's single points for 56 small molecules drawn at random, from its own first guess and with no search for the electronic state. Of 99 adiabatic ionisation energies and affinities, 88 agree within 0.02 eV (about 0.2% of an ionisation energy, or 1% of an affinity), and 9 differ by over 0.1 eV. In 8 of those Psi4's total energies are the higher, as they would be if it stopped in a higher state. The median difference is 0.3 meV. ", "doubts": ["Some of these results are doubtful; see the notes after them."], "ionisation": {"vertical_ionisation_energy": {"eV": {"ωB97M-V": 11.54, "PBE0-D3(BJ)": 11.5, "r²SCAN-D4": 11.03, "B2GP-PLYP-D3(BJ)": 7.79, "CCSD(T)": 10.69}, "agreement": "They agree on its sign, and span 3.75 eV (32% of ωB97M-V's).", "of_which_eV": {"spin–orbit": 0.0}}, "adiabatic_ionisation_energy": {"eV": {"ωB97M-V": 11.2, "PBE0-D3(BJ)": 11.14, "r²SCAN-D4": 10.74, "B2GP-PLYP-D3(BJ)": 7.63, "CCSD(T)": 10.51}, "agreement": "They agree on its sign, and span 3.57 eV (32% of ωB97M-V's).", "of_which_eV": {"zero-point": 0.04, "spin–orbit": 0.0}}, "the_ion's_relaxation_from_the_neutral's_structure_in_ωB97M-V_eV": -0.38, "the_orbital_that_is_emptied_in_ωB97M-V": {"percent_on": {"Cr 3d": 65, "O 2p": 20, "Cr 4s": 7, "beyond the free atoms' filled and partly filled shells": 4}, "rms_radius_Å": 1.1, "without_that_electron_it_is_a": "singlet"}}, "attachment": {"vertical_electron_affinity": {"eV": {"ωB97M-V": 2.83, "PBE0-D3(BJ)": 2.76, "r²SCAN-D4": 2.35, "B2GP-PLYP-D3(BJ)": 4.11, "CCSD(T)": 2.59}, "agreement": "They agree on its sign, and span 1.76 eV (62% of ωB97M-V's).", "of_which_eV": {"spin–orbit": 0.0}}, "adiabatic_electron_affinity": {"eV": {"ωB97M-V": 3.29, "PBE0-D3(BJ)": 3.22, "r²SCAN-D4": 2.83, "B2GP-PLYP-D3(BJ)": 4.66, "CCSD(T)": 3.13}, "agreement": "They agree on its sign, and span 1.83 eV (56% of ωB97M-V's).", "of_which_eV": {"zero-point": 0.02, "spin–orbit": 0.0}}, "anion's_vertical_detachment_energy": {"eV": {"ωB97M-V": 3.74, "PBE0-D3(BJ)": 3.64, "r²SCAN-D4": 3.18, "B2GP-PLYP-D3(BJ)": 2.6, "CCSD(T)": 3.75}, "agreement": "They agree on its sign, and span 1.15 eV (31% of ωB97M-V's).", "of_which_eV": {"spin–orbit": 0.0}}, "the_ion's_relaxation_from_the_neutral's_structure_in_ωB97M-V_eV": -0.45, "the_extra_electron's_orbital_in_the_relaxed_anion_in_ωB97M-V": {"percent_on": {"Cr 3d": 54, "O 2p": 32, "F 2p": 7, "beyond the free atoms' filled and partly filled shells": 6}, "rms_radius_Å": 1.3, "without_that_electron_it_is_a": "doublet"}}, "breaking": {"a_threshold_is": "The least energy that an electron has to bring, for two parts at rest in their lowest forms. An ion can appear later than that, since no barrier or rate of breaking is calculated, and attachment happens only at the molecule's resonances, which aren't calculated either. A negative threshold means that the step gives out energy. To break a bond into neutrals or an ion pair, an electron usually has to excite the molecule first, which can take several eV more than the energy given. Only the breaks that are listed were calculated, and another, such as one within a ligand or the loss of H2 or HX, may need less.", "breaks": [{"parts": [{"species": "CrOF", "name": "fluorooxochromium", "spins": {"CrOF": "quartet", "CrOF⁺": "triplet", "CrOF⁻": "quintet"}, "in_ωB97M-V_eV": {"adiabatic ionisation energy": 9.39, "adiabatic electron affinity": 1.59}}, {"species": "O", "name": "oxygen atom", "spins": {"O": "triplet", "O⁺": "quartet", "O⁻": "doublet"}, "in_ωB97M-V_eV": {"adiabatic ionisation energy": 13.79, "adiabatic electron affinity": 1.47}}], "thresholds": [{"bond dissociation energy at 0 K": "CrO2F → CrOF + O", "eV": {"ωB97M-V": 4.24, "PBE0-D3(BJ)": 4.25, "r²SCAN-D4": 5.14, "B2GP-PLYP-D3(BJ)": 3.65, "CCSD(T)": 4.78}, "agreement": "They agree on its sign, and span 1.49 eV (35% of ωB97M-V's).", "of_which_eV": {"zero-point": -0.11, "spin–orbit": 0.0}}, {"dissociative ionisation": "e⁻ + CrO2F → CrOF⁺ + O + 2 e⁻", "eV": {"ωB97M-V": 13.63, "PBE0-D3(BJ)": 13.68, "r²SCAN-D4": 14.51, "B2GP-PLYP-D3(BJ)": 13.17, "CCSD(T)": 14.12}, "agreement": "They agree on its sign, and span 1.34 eV (10% of ωB97M-V's).", "of_which_eV": {"zero-point": -0.09, "spin–orbit": 0.0}, "dissociation_energy_of_CrO2F⁺_into_these_in_ωB97M-V_eV": 2.43}, {"dissociative ionisation": "e⁻ + CrO2F → CrOF + O⁺ + 2 e⁻", "eV": {"ωB97M-V": 18.03, "PBE0-D3(BJ)": 18.08, "r²SCAN-D4": 18.83, "B2GP-PLYP-D3(BJ)": 17.3, "CCSD(T)": 18.28}, "agreement": "They agree on its sign, and span 1.53 eV (8% of ωB97M-V's).", "of_which_eV": {"zero-point": -0.11, "spin–orbit": 0.0}, "dissociation_energy_of_CrO2F⁺_into_these_in_ωB97M-V_eV": 6.83}, {"dissociative attachment": "e⁻ + CrO2F → CrOF⁻ + O", "eV": {"ωB97M-V": 2.65, "PBE0-D3(BJ)": 2.67, "r²SCAN-D4": 3.67, "B2GP-PLYP-D3(BJ)": 1.83, "CCSD(T)": 3.34}, "agreement": "They agree on its sign, and span 1.84 eV (69% of ωB97M-V's).", "of_which_eV": {"zero-point": -0.13, "spin–orbit": 0.0}, "dissociation_energy_of_CrO2F⁻_into_these_in_ωB97M-V_eV": 5.94}, {"dissociative attachment": "e⁻ + CrO2F → CrOF + O⁻", "eV": {"ωB97M-V": 2.77, "PBE0-D3(BJ)": 2.88, "r²SCAN-D4": 3.65, "B2GP-PLYP-D3(BJ)": 2.28, "CCSD(T)": 3.39}, "agreement": "They agree on its sign, and span 1.37 eV (49% of ωB97M-V's).", "of_which_eV": {"zero-point": -0.11, "spin–orbit": 0.0}, "dissociation_energy_of_CrO2F⁻_into_these_in_ωB97M-V_eV": 6.06}, {"ion pair": "e⁻ + CrO2F → CrOF⁺ + O⁻ + e⁻", "eV": {"ωB97M-V": 12.16, "PBE0-D3(BJ)": 12.31, "r²SCAN-D4": 13.02, "B2GP-PLYP-D3(BJ)": 11.8, "CCSD(T)": 12.72}, "agreement": "They agree on its sign, and span 1.22 eV (10% of ωB97M-V's).", "of_which_eV": {"zero-point": -0.09, "spin–orbit": 0.0}}]}, {"parts": [{"species": "CrO2", "name": "chromium dioxide", "spins": {"CrO2": "triplet", "CrO2⁺": "doublet", "CrO2⁻": "quartet"}, "in_ωB97M-V_eV": {"adiabatic ionisation energy": 9.87, "adiabatic electron affinity": 2.5}}, {"species": "F", "name": "fluorine atom", "spins": {"F": "doublet", "F⁺": "triplet", "F⁻": "singlet"}, "in_ωB97M-V_eV": {"adiabatic ionisation energy": 17.43, "adiabatic electron affinity": 3.34}}], "thresholds": [{"bond dissociation energy at 0 K": "CrO2F → CrO2 + F", "eV": {"ωB97M-V": 4.78, "PBE0-D3(BJ)": 4.74, "r²SCAN-D4": 5.38, "B2GP-PLYP-D3(BJ)": 3.33, "CCSD(T)": 5.03}, "agreement": "They agree on its sign, and span 2.05 eV (43% of ωB97M-V's).", "of_which_eV": {"zero-point": -0.08, "spin–orbit": 0.0}}, {"dissociative ionisation": "e⁻ + CrO2F → CrO2⁺ + F + 2 e⁻", "eV": {"ωB97M-V": 14.65, "PBE0-D3(BJ)": 14.63, "r²SCAN-D4": 14.88, "B2GP-PLYP-D3(BJ)": 12.02, "CCSD(T)": 14.41}, "agreement": "They agree on its sign, and span 2.86 eV (20% of ωB97M-V's).", "of_which_eV": {"zero-point": -0.07, "spin–orbit": 0.0}, "dissociation_energy_of_CrO2F⁺_into_these_in_ωB97M-V_eV": 3.45}, {"dissociative ionisation": "e⁻ + CrO2F → CrO2 + F⁺ + 2 e⁻", "eV": {"ωB97M-V": 22.21, "PBE0-D3(BJ)": 22.17, "r²SCAN-D4": 22.9, "B2GP-PLYP-D3(BJ)": 20.7, "CCSD(T)": 22.36}, "agreement": "They agree on its sign, and span 2.20 eV (10% of ωB97M-V's).", "of_which_eV": {"zero-point": -0.08, "spin–orbit": 0.0}, "dissociation_energy_of_CrO2F⁺_into_these_in_ωB97M-V_eV": 11.01}, {"dissociative attachment": "e⁻ + CrO2F → CrO2⁻ + F", "eV": {"ωB97M-V": 2.29, "PBE0-D3(BJ)": 2.23, "r²SCAN-D4": 2.86, "B2GP-PLYP-D3(BJ)": 1.15, "CCSD(T)": 2.6}, "agreement": "They agree on its sign, and span 1.71 eV (75% of ωB97M-V's).", "of_which_eV": {"zero-point": -0.1, "spin–orbit": 0.0}, "dissociation_energy_of_CrO2F⁻_into_these_in_ωB97M-V_eV": 5.58}, {"dissociative attachment": "e⁻ + CrO2F → CrO2 + F⁻", "eV": {"ωB97M-V": 1.45, "PBE0-D3(BJ)": 1.52, "r²SCAN-D4": 2.09, "B2GP-PLYP-D3(BJ)": -0.02, "CCSD(T)": 1.69}, "agreement": "They leave its sign open, as one is within 0.05 eV of zero, and span 2.11 eV (146% of ωB97M-V's).", "of_which_eV": {"zero-point": -0.08, "spin–orbit": 0.0}, "dissociation_energy_of_CrO2F⁻_into_these_in_ωB97M-V_eV": 4.74}, {"ion pair": "e⁻ + CrO2F → CrO2⁺ + F⁻ + e⁻", "eV": {"ωB97M-V": 11.31, "PBE0-D3(BJ)": 11.41, "r²SCAN-D4": 11.59, "B2GP-PLYP-D3(BJ)": 8.66, "CCSD(T)": 11.07}, "agreement": "They agree on its sign, and span 2.93 eV (26% of ωB97M-V's).", "of_which_eV": {"zero-point": -0.07, "spin–orbit": 0.0}}]}], "notes": ["In ωB97M-V the lowest dissociative ionisation here is e⁻ + CrO2F → CrOF⁺ + O + 2 e⁻, at 13.63 eV. Another is lower in B2GP-PLYP-D3(BJ).", "In ωB97M-V the lowest dissociative attachment here is e⁻ + CrO2F → CrO2 + F⁻, at 1.45 eV. It's the lowest in the other methods too."]}, "structures": [{"species": "CrO2F", "spin": "doublet", "⟨S²⟩_in_ωB97M-V": 0.79, "in_ωB97X-D3(BJ)": {"parts": [{"part": "Cr", "count": 1, "Hirshfeld_charge_e": 0.87, "Hirshfeld_spin": 1.14}, {"part": "O", "count": 2, "distances_Å": {"Cr–O": 1.552}, "Hirshfeld_charge_e": -0.3, "Hirshfeld_spin": -0.07}, {"part": "F", "count": 1, "distances_Å": {"Cr–F": 1.732}, "Hirshfeld_charge_e": -0.27, "Hirshfeld_spin": 0.01}], "angles_degrees": {"F–Cr–O": [122], "O–Cr–O": [115]}, "zero_point_energy_eV": 0.225, "harmonic_wavenumbers_cm⁻¹": "66 244 377 744 1092 1108", "atoms_Å": "Cr 0.000 0.000 0.000; O -0.321 0.867 -1.246; O -1.097 0.011 1.097; F 1.596 -0.599 0.311"}}, {"species": "CrO2F⁺", "spin": "singlet", "spins_relaxed": ["singlet", "triplet"], "starts_relaxed": {"by the learned potential": 24, "by DFT": 9}, "in_ωB97X-D3(BJ)": {"parts": [{"part": "Cr", "count": 1, "Hirshfeld_charge_e": 1.24}, {"part": "O", "count": 2, "distances_Å": {"Cr–O": 1.509}, "Hirshfeld_charge_e": -0.07}, {"part": "F", "count": 1, "distances_Å": {"Cr–F": 1.667}, "Hirshfeld_charge_e": -0.11}], "angles_degrees": {"F–Cr–O": [114], "O–Cr–O": [108]}, "zero_point_energy_eV": 0.264, "harmonic_wavenumbers_cm⁻¹": "229 294 462 865 1190 1212", "atoms_Å": "Cr 0.000 0.000 0.000; O -0.194 1.128 -0.983; O -0.913 0.258 1.173; F 1.590 -0.250 0.431"}}, {"species": "CrO2F⁻", "spin": "triplet", "⟨S²⟩_in_ωB97M-V": 2.04, "spins_relaxed": ["singlet", "triplet"], "electronic_energies_of_other_low_spins_over_this_one_eV": {"singlet": {"ωB97M-V": 0.27, "PBE0-D3(BJ)": 0.32, "r²SCAN-D4": 0.19, "B2GP-PLYP-D3(BJ)": 0.29, "note": "This is a mixture of spins (⟨S²⟩ is 0.77 in ωB97M-V), so the pure singlet's gap may differ much."}}, "starts_relaxed": {"by the learned potential": 40, "by DFT": 16}, "in_ωB97X-D3(BJ)": {"parts": [{"part": "Cr", "count": 1, "Hirshfeld_charge_e": 0.51, "Hirshfeld_spin": 2.04}, {"part": "O", "count": 2, "distances_Å": {"Cr–O": 1.609}, "Hirshfeld_charge_e": -0.55, "Hirshfeld_spin": -0.05}, {"part": "F", "count": 1, "distances_Å": {"Cr–F": 1.841}, "Hirshfeld_charge_e": -0.42, "Hirshfeld_spin": 0.06}], "angles_degrees": {"F–Cr–O": [117], "O–Cr–O": [126]}, "zero_point_energy_eV": 0.205, "harmonic_wavenumbers_cm⁻¹": "196 221 312 590 989 994", "atoms_Å": "Cr 0.000 0.000 0.000; O -0.248 0.773 -1.389; O -1.064 -0.134 1.200; F 1.641 -0.800 0.238"}}], "notes_on_the_results": {"doubts": ["ωB97M-V is 0.85 eV from CCSD(T) for the vertical ionisation energy (and over 0.35 eV for the adiabatic ionisation energy and 5 thresholds), so the main value is unsure.", "CCSD(T) is unsure, since its triples move it by 1.43 eV for e⁻ + CrO2F → CrOF⁻ + O (and over 0.6 eV for the adiabatic ionisation energy, the vertical ionisation energy and 6 more thresholds).", "The double hybrid lies 3.23 eV outside the other functionals' range for the vertical ionisation energy (and over 0.6 eV for the vertical electron affinity, the adiabatic electron affinity, the adiabatic ionisation energy and 8 thresholds). Either side may be wrong, as where one determinant describes a species badly.", "In the reference determinant of CCSD(T), CrO2F is a mixture of spins (⟨S²⟩ is 1.22, against 0.75 for a pure doublet), which makes CCSD(T) and B2GP-PLYP-D3(BJ) less sure.", "In the reference determinant of B2GP-PLYP-D3(BJ), CrOF is a mixture of spins (⟨S²⟩ is 4.19, against 3.75 for a pure quartet), which makes B2GP-PLYP-D3(BJ) less sure.", "In the reference determinant of CCSD(T), CrOF⁺ is a mixture of spins (⟨S²⟩ is 2.27, against 2.00 for a pure triplet), which makes CCSD(T) and B2GP-PLYP-D3(BJ) less sure.", "In the reference determinant of B2GP-PLYP-D3(BJ), CrO2 is a mixture of spins (⟨S²⟩ is 2.19, against 2.00 for a pure triplet), which makes B2GP-PLYP-D3(BJ) less sure.", "In ωB97M-V, CrO2F at the anion's structure is a mixture of spins (⟨S²⟩ is 0.94, against 0.75 for a pure doublet), and no energy is corrected for that.", "In B2GP-PLYP-D3(BJ) the adiabatic affinity is above the vertical detachment energy, by up to 2.04 eV in electronic energy, which a method's own lowest structures and states couldn't give. These are single points on ωB97X-D3(BJ)'s, so at least one of the two values is poor there."]}, "run_times": ["ωB97X-D3(BJ) relaxations of a neutral species, with its vibrations, and its single points in four functionals and with spin–orbit coupling, and its ions at that structure, its Hartree–Fock orbitals and its dipole in small fields, in PySCF, 5 runs (1 to 4 atoms): 14 to 433 s each on 4 vCPUs (AMD EPYC).", "CCSD(T) in a quadruple-zeta basis, in PySCF, 6 runs (4 atoms): 50 to 650 s each on 16 vCPUs (AMD EPYC).", "search over the ions' shapes, conformers and spins, with the learned potential OrbMol-v2, 3 runs (3 to 4 atoms): 16 to 19 s each on 4 vCPUs (AMD EPYC).", "ωB97X-D3(BJ) relaxations of a cation, with its vibrations, and its single points in four functionals and with spin–orbit coupling, in PySCF, 5 runs (1 to 4 atoms): 7 to 336 s each on 4 vCPUs (AMD EPYC, Intel Xeon).", "ωB97X-D3(BJ) relaxations of an anion, with its vibrations, and its single points in four functionals and with spin–orbit coupling, in PySCF, 5 runs (1 to 4 atoms): 10 to 412 s each on 4 vCPUs (AMD EPYC).", "search over shapes, conformers and spins, with the learned potential OrbMol-v2 (3 atoms): 10 s on 4 vCPUs (AMD EPYC).", "CCSD(T) in a quadruple-zeta basis, in PySCF, 9 runs (3 atoms): 100 to 300 s each on 8 vCPUs (AMD EPYC, Intel Xeon).", "CCSD(T) in a quadruple-zeta basis, in PySCF, 6 runs (1 atoms): 5 to 10 s each on 4 vCPUs (AMD EPYC)."]}